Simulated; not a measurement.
{"formula": "Ba5ZrN4F2", "space_group": "Amm2", "property": "lattice thermal conductivity", "of": {"temperature_K": 300}, "method": {"name": "harmonic phonons by finite displacements in r²SCAN", "program": "Our DFT code for the forces and phonopy 4.13 for the interpolation, with our own scripts for the force constants and sums", "known_error": "In our tests of r²SCAN, 11 of 136 crystals with a measured structure had an imaginary mode, and in 7 crystals whose lowest mode was at 20i to 73i cm⁻¹, VASP's lay within 9 cm⁻¹ of it."}, "notes": ["Wavevectors q are in the reciprocal axes of the conventional cell. After ≡ comes the shortest equivalent one.", "The remaining notes are on the crystal's structure and ground state.", "The gap in r²SCAN is typically 20 to 30% too narrow, by our tests."], "structure": {"cell": {"a": 7.802, "b": 10.595, "c": 6.431}, "sites": [["Ba", "2a", 0, 0, 0], ["Ba", "8f", 0.2785, 0.1802, 0.4903], ["Zr", "2b", 0.5, 0, 0.0132], ["N", "4c", 0.2805, 0, 0.2041], ["N", "4e", 0.5, 0.1608, 0.8215], ["F", "4d", 0, 0.2116, 0.7641]], "relaxed_in": "r²SCAN", "starting_structure": "a calculated one from the Alexandria database"}, "values": {"conductivity_W_per_m_K": null}, "ground_state": {"method": "r²SCAN", "program": "our DFT code", "energy_above_hull_meV_per_atom": 35, "magnetic_order": "none"}, "notes_on_the_results": {"notes": ["No conductivity was calculated, since the Boltzmann equation needs every phonon to be real.", "There are imaginary modes at 2 of the 6 wavevectors that were calculated. The lowest calculated mode is 34i cm⁻¹ at q = (1/2, 0, 1) ≡ (1/2, 1, 0). It has 78% of its kinetic energy on Ba and 18% on F, and moves the atoms mostly along b. F moves furthest. So the crystal would distort at 0 K, unless zero-point motion prevents it. Heat can make such a structure stable, which harmonic phonons can't show."]}, "run_times": {"this_property": ["Our DFT code, r²SCAN single point (12 atoms, 128 k-points): 25 s on 4 vCPUs (AMD EPYC).", "Our DFT code, r²SCAN single point, 92 runs: from 10 s (12 atoms, 128 k-points) to 35 s (24 atoms, 64 k-points) on 16 vCPUs, summing to 32 min.", "Our DFT code, r²SCAN DFPT permittivity and Born charges with their ground state (12 atoms, 96 k-points, further k-points of its own for the field's response): 29 s on 16 vCPUs (AMD EPYC).", "phonopy, phonon spectrum and thermal properties from given force constants (12 atoms): 5 s on 4 vCPUs (Intel Xeon).", "phonopy, phonon density of states from given force constants (12 atoms): 2 s on 4 vCPUs (Intel Xeon).", "Together these used 8.6 vCPU-hours."]}}